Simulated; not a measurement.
{"formula": "Ba2PbO3", "space_group": "P-1", "property": "Bader charges", "method": {"name": "r²SCAN, with Bader's analysis of the density", "program": "our DFT code", "known_error": "In our tests on over 100 crystals, our DFT code's and VASP's mean charges of an element differed by 0.01 e in the median, and by about 0.3 e at most, in perchlorates, where our DFT code's match a calculation with all the electrons."}, "notes": ["A Bader charge is not an oxidation state: in a salt it's usually smaller, and in an alloy it also counts how the atoms share the space.", "Our own script averages the atoms' charges, and gives any maximum of the density on a bond between two like atoms of a non-metal or metalloid to those atoms.", "The values leave out spin–orbit coupling.", "The remaining notes are on the crystal's structure and ground state.", "The gap in r²SCAN is typically 20 to 30% too narrow, by our tests."], "values": {"mean_charges_e": {"Ba": 1.52, "Pb": 1.02, "O": -1.35}, "mean_basin_volumes_Å3": {"Ba": 26.1, "Pb": 30.1, "O": 17.4}}, "structure": {"cell": {"a": 5.896, "b": 6.579, "c": 7.257, "alpha": 89.53, "beta": 106.11, "gamma": 95.79}, "sites": [["Ba", "2i", 0.104, 0.2623, 0.123], ["Ba", "2i", 0.195, 0.7877, 0.504], ["Pb", "2i", 0.4034, 0.2857, 0.7708], ["O", "2i", 0.1239, 0.4859, 0.7526], ["O", "2i", 0.1427, 0.0382, 0.8001], ["O", "2i", 0.3382, 0.2099, 0.4671]], "relaxed_in": "r²SCAN", "starting_structure": "a calculated one from the Alexandria database"}, "ground_state": {"method": "r²SCAN", "program": "our DFT code", "energy_above_hull_meV_per_atom": 42, "magnetic_order": "none"}, "run_times": {"this_property": ["Our DFT code, r²SCAN single point with Bader charges (12 atoms, 160 k-points): 12 s on 16 vCPUs (Intel Xeon)."]}}